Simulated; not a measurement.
{"material": "amorphous Y₂Zr₂O₇ on Si₃Ge", "family": "amorphous insulators on silicon, germanium and other cubic channels", "design": {"channel": "Si3Ge", "host": "Zr", "guest": "Y", "share": 0.5, "nitrogen": 0}, "what": "one cell of amorphous Y₂Zr₂O₇", "formula": "Y18Zr18O63", "method": "Quenched from the melt with the learned potential PET-MAD, which also gave the vibrations, and relaxed with its cell in r²SCAN (our DFT code). The gap with vibrations is from one snapshot, so its difference from the gap at rest is noisy. A gap is at Γ. It passes over one filled level for every 20 anions, and up to as many empty ones that are spread over fewer than ten atoms. The optical permittivity is from r²SCAN in VASP.", "check_against_measurements": {"summary": "This method failed its check, against internal photoemission from one group on 12 channels and photoemission from seven groups on silicon. Between channels, a change in the insulator's conduction edge over the channel's valence edge was 0.68 eV off (root mean square), where 0.5 was allowed and predicting no change gives 0.70. A change of insulator was 0.69 eV off for electrons, against 0.64, and 0.87 for holes, against 0.92. Without silica, both were about twice as far off as predicting no change. Against internal photoemission, the conduction edges of insulators other than silica lay 0.5 eV too low on silicon, on average, and 0.5 eV too high on germanium. Barriers for holes were 0.7 eV too high on average, and Al₂O₃'s and HfO₂'s on silicon 0.9 to 2.3 eV too high. Nine of the alloy channels weren't compared, SiGe among them. The channel's gap, which the barrier for electrons subtracts, is unchecked, as are the density, the permittivity and the bonds.", "properties": {}}, "caveats": ["By our own rule, a cell is partly crystallised if its cations' strongest Bragg peak is over half a perfect crystal's. Glassy ones have 0.15 to 0.4 of it, and some lie between.", "The hybrid's gaps of these glasses can miss those of real films by about 2 eV either way. Silica's is 9.9 eV against a measured 8.9 (Afanas'ev and Stesmans, 2000)."], "quench_ps": 13.8, "partly_crystallised": false, "density_g_cm3": 4.789, "optical_permittivity_zz": 3.754, "gap_ev": {"r2scan": 4.492, "hse06": 5.55, "dielectric_dependent_pbe0": 6.456, "dielectric_dependent_pbe0_with_vibrations": 6.015}, "cations": {"Y": {"anions_around": 6.278, "median_bond_angstrom": 2.304}, "Zr": {"anions_around": 6.0, "median_bond_angstrom": 2.101}}, "largest_force_left_ev_angstrom": 0.038, "structure_from_learned_potential": {"lattice_angstrom": [[11.39, 0.0, 0.0], [0.0, 11.39, 0.0], [0.0, 0.0, 11.39]], "sites_fractional": [["Y", 0.5294, 0.7248, 0.26], ["Y", 0.7978, 0.9908, 0.4706], ["Y", 0.0876, 0.8247, 0.4494], ["Zr", 0.5968, 0.8107, 0.7077], ["Zr", 0.1295, 0.5008, 0.9917], ["O", 0.1367, 0.465, 0.4104], ["O", 0.3678, 0.6545, 0.1731], ["Y", 0.9657, 0.0531, 0.7248], ["O", 0.4822, 0.6513, 0.935], ["O", 0.651, 0.8015, 0.1192], ["O", 0.924, 0.1546, 0.1433], ["O", 0.5024, 0.6755, 0.6474], ["O", 0.0189, 0.0722, 0.9307], ["Y", 0.6248, 0.0654, 0.9087], ["O", 0.5667, 0.0567, 0.0837], ["O", 0.4371, 0.8952, 0.7018], ["O", 0.0541, 0.8817, 0.0509], ["O", 0.9703, 0.6437, 0.7231], ["Zr", 0.1758, 0.0036, 0.9772], ["O", 0.6786, 0.331, 0.2361], ["Zr", 0.8529, 0.3064, 0.6153], ["O", 0.9458, 0.2479, 0.7759], ["Y", 0.8428, 0.7622, 0.2], ["O", 0.4679, 0.6327, 0.4165], ["Zr", 0.1089, 0.5402, 0.5721], ["O", 0.4301, 0.1338, 0.5718], ["Zr", 0.4954, 0.2687, 0.6426], ["Zr", 0.9013, 0.9061, 0.9522], ["O", 0.7154, 0.5868, 0.5179], ["O", 0.1292, 0.548, 0.1628], ["O", 0.9866, 0.8678, 0.8009], ["O", 0.8341, 0.5762, 0.21], ["O", 0.5204, 0.4506, 0.7043], ["O", 0.1726, 0.0464, 0.1662], ["O", 0.2969, 0.7083, 0.7683], ["Zr", 0.652, 0.7053, 0.9717], ["Zr", 0.1187, 0.7467, 0.7835], ["O", 0.3263, 0.1025, 0.983], ["O", 0.8105, 0.4492, 0.7409], ["O", 0.955, 0.4709, 0.9593], ["Zr", 0.5155, 0.308, 0.3069], ["O", 0.9759, 0.6299, 0.4677], ["O", 0.1365, 0.3146, 0.9303], ["O", 0.0263, 0.3818, 0.6105], ["Y", 0.3777, 0.032, 0.1674], ["Y", 0.9433, 0.2561, 0.9799], ["Zr", 0.1222, 0.3085, 0.7464], ["O", 0.8572, 0.1328, 0.5894], ["Y", 0.3651, 0.2779, 0.9246], ["O", 0.1448, 0.7211, 0.6064], ["O", 0.7244, 0.7008, 0.7828], ["Y", 0.2951, 0.5448, 0.3421], ["O", 0.7161, 0.5334, 0.9503], ["O", 0.6766, 0.2799, 0.6525], ["O", 0.2263, 0.7221, 0.3547], ["O", 0.5834, 0.8687, 0.8862], ["O", 0.413, 0.4257, 0.2287], ["Zr", 0.7508, 0.4446, 0.1147], ["Zr", 0.8642, 0.5742, 0.846], ["Zr", 0.657, 0.9728, 0.2124], ["O", 0.4259, 0.1737, 0.2773], ["O", 0.8712, 0.3352, 0.4261], ["O", 0.8336, 0.9476, 0.1228], ["O", 0.0148, 0.8319, 0.2674], ["O", 0.1416, 0.137, 0.6962], ["Y", 0.9698, 0.488, 0.3212], ["Zr", 0.5589, 0.5394, 0.5424], ["Y", 0.8434, 0.7148, 0.5881], ["O", 0.8413, 0.737, 0.9851], ["O", 0.2987, 0.8728, 0.0563], ["O", 0.8, 0.0199, 0.8584], ["O", 0.2168, 0.9156, 0.8253], ["O", 0.3211, 0.3134, 0.7398], ["O", 0.5169, 0.3802, 0.9911], ["O", 0.3071, 0.4741, 0.9592], ["O", 0.7041, 0.1065, 0.3238], ["O", 0.7355, 0.852, 0.3317], ["O", 0.2955, 0.5497, 0.5614], ["Y", 0.3497, 0.5264, 0.7601], ["Y", 0.3842, 0.8227, 0.8898], ["Y", 0.6537, 0.3747, 0.841], ["Zr", 0.8393, 0.2254, 0.288], ["O", 0.5119, 0.3688, 0.4757], ["O", 0.9362, 0.8862, 0.5499], ["O", 0.7579, 0.3012, 0.986], ["O", 0.1313, 0.6717, 0.9491], ["O", 0.6045, 0.5778, 0.137], ["O", 0.9015, 0.3647, 0.1819], ["Y", 0.1809, 0.7472, 0.1551], ["Y", 0.3372, 0.7472, 0.5605], ["O", 0.9391, 0.0744, 0.3533], ["Y", 0.298, 0.0288, 0.6523], ["O", 0.5269, 0.2066, 0.82], ["Zr", 0.4455, 0.5229, 0.0707], ["Zr", 0.0038, 0.0095, 0.2022], ["O", 0.2434, 0.9158, 0.5195], ["O", 0.1565, 0.4964, 0.7583], ["O", 0.7007, 0.8668, 0.5886], ["O", 0.4968, 0.9121, 0.2653]]}, "structure_after_r2scan": {"lattice_angstrom": [[11.357, 0.011, -0.107], [0.011, 11.602, -0.103], [-0.107, -0.103, 11.187]], "sites_fractional": [["Y", 0.5328, 0.7246, 0.2681], ["Y", 0.7953, 0.9915, 0.47], ["Y", 0.0877, 0.8278, 0.4519], ["Zr", 0.6043, 0.8105, 0.7139], ["Zr", 0.1365, 0.5038, 0.9803], ["O", 0.1173, 0.474, 0.4068], ["O", 0.3743, 0.6626, 0.1713], ["Y", 0.9688, 0.0515, 0.7235], ["O", 0.4809, 0.6436, 0.9318], ["O", 0.6564, 0.7917, 0.129], ["O", 0.9236, 0.1534, 0.1409], ["O", 0.5032, 0.6889, 0.6401], ["O", 0.0134, 0.0716, 0.9281], ["Y", 0.6, 0.0472, 0.8825], ["O", 0.5622, 0.0401, 0.0692], ["O", 0.4695, 0.9376, 0.7484], ["O", 0.0525, 0.8843, 0.0448], ["O", 0.9734, 0.6406, 0.7233], ["Zr", 0.1729, 0.0047, 0.9752], ["O", 0.6755, 0.3303, 0.2375], ["Zr", 0.848, 0.3012, 0.6212], ["O", 0.9506, 0.2476, 0.7766], ["Y", 0.8491, 0.7597, 0.2045], ["O", 0.4614, 0.6242, 0.4152], ["Zr", 0.1032, 0.543, 0.5773], ["O", 0.4248, 0.1388, 0.5691], ["Zr", 0.4875, 0.2753, 0.6387], ["Zr", 0.8918, 0.903, 0.9473], ["O", 0.7173, 0.5898, 0.5081], ["O", 0.1567, 0.5527, 0.1518], ["O", 0.9831, 0.8661, 0.7971], ["O", 0.8326, 0.5762, 0.2118], ["O", 0.5223, 0.4589, 0.7043], ["O", 0.1724, 0.048, 0.166], ["O", 0.3039, 0.7152, 0.7616], ["Zr", 0.6532, 0.6946, 0.9798], ["Zr", 0.1218, 0.7535, 0.7835], ["O", 0.3224, 0.1045, 0.9792], ["O", 0.8091, 0.445, 0.7401], ["O", 0.961, 0.4739, 0.959], ["Zr", 0.5111, 0.3148, 0.3018], ["O", 0.9694, 0.6405, 0.4695], ["O", 0.1419, 0.3161, 0.9287], ["O", 0.024, 0.3825, 0.609], ["Y", 0.3794, 0.0316, 0.166], ["Y", 0.9506, 0.2599, 0.9823], ["Zr", 0.125, 0.3078, 0.7422], ["O", 0.852, 0.1301, 0.594], ["Y", 0.3676, 0.2784, 0.9269], ["O", 0.142, 0.721, 0.6055], ["O", 0.7303, 0.6955, 0.7724], ["Y", 0.2774, 0.5413, 0.3304], ["O", 0.7189, 0.5302, 0.9488], ["O", 0.671, 0.2787, 0.6541], ["O", 0.2274, 0.7214, 0.3586], ["O", 0.5952, 0.8446, 0.9012], ["O", 0.403, 0.4276, 0.2253], ["Zr", 0.7484, 0.4414, 0.1164], ["Zr", 0.8649, 0.5715, 0.8443], ["Zr", 0.6579, 0.9657, 0.2029], ["O", 0.428, 0.179, 0.2683], ["O", 0.8555, 0.3263, 0.4348], ["O", 0.835, 0.9427, 0.123], ["O", 0.0223, 0.8355, 0.2653], ["O", 0.1467, 0.1359, 0.6977], ["Y", 0.9339, 0.4843, 0.3507], ["Zr", 0.5614, 0.5422, 0.5426], ["Y", 0.844, 0.7235, 0.5913], ["O", 0.8416, 0.7341, 0.9845], ["O", 0.2985, 0.8766, 0.0566], ["O", 0.7846, 0.0079, 0.8511], ["O", 0.2177, 0.9141, 0.823], ["O", 0.3216, 0.319, 0.7359], ["O", 0.5228, 0.3804, 0.0002], ["O", 0.3138, 0.4709, 0.9527], ["O", 0.7052, 0.0997, 0.3149], ["O", 0.7418, 0.8524, 0.3347], ["O", 0.2865, 0.5466, 0.5622], ["Y", 0.3521, 0.532, 0.7629], ["Y", 0.3903, 0.8193, 0.8974], ["Y", 0.6531, 0.3702, 0.843], ["Zr", 0.8365, 0.2196, 0.2861], ["O", 0.5095, 0.3738, 0.4744], ["O", 0.9393, 0.8936, 0.553], ["O", 0.7676, 0.3094, 0.9874], ["O", 0.1426, 0.6761, 0.9464], ["O", 0.6043, 0.5761, 0.1397], ["O", 0.898, 0.3635, 0.1928], ["Y", 0.1839, 0.7494, 0.1496], ["Y", 0.3316, 0.7351, 0.5463], ["O", 0.9399, 0.075, 0.3539], ["Y", 0.3067, 0.0296, 0.6615], ["O", 0.5216, 0.2126, 0.8189], ["Zr", 0.4436, 0.5247, 0.0728], ["Zr", 0.0037, 0.0098, 0.2004], ["O", 0.2522, 0.909, 0.5312], ["O", 0.1569, 0.4968, 0.7647], ["O", 0.7021, 0.8701, 0.5925], ["O", 0.4996, 0.9108, 0.264]]}, "run_times": ["r²SCAN and HSE06 on the channel's crystal in our DFT code (8 atoms): 120 s on 16 vCPUs (Intel Xeon).", "melt, quench and vibrations of the glass with PET-MAD, 6 runs (99 atoms): 1,968 to 2,516 s each on 4 vCPUs (AMD EPYC).", "r²SCAN relaxation of the glass in our DFT code, 6 runs (99 atoms): 97 to 996 s each on 16 vCPUs (AMD EPYC, Intel Xeon).", "levels of the glass in our DFT code, once with HSE06 and twice with dielectric-dependent PBE0, 6 runs (99 atoms): 216 to 471 s each on 16 vCPUs (AMD EPYC, Intel Xeon).", "melt and quench of the insulator on the channel with PET-MAD, 10 runs (214 atoms): 578 to 1,156 s each on 16 vCPUs (AMD EPYC, Intel Xeon).", "r²SCAN relaxation of the stack in our DFT code, 10 runs (214 atoms): 105 to 393 s each on 16 vCPUs (AMD EPYC, Intel Xeon)."]}